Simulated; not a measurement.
{"formula": "PuPt2In7", "space_group": "I4/mmm", "property": "a calculation that gave no result", "of": {"calculation": "a slab", "settings": {"faces": 3, "most_electrons": 2100, "hybrid_electrons": 1200, "states": true, "thickness": 12, "hybrid": false}, "face": "(1 0 1)", "cut": "2 of 2"}, "method": {"name": "a slab, for the crystal as relaxed in r²SCAN", "program": "dft"}, "notes": ["The remaining notes are on the crystal's structure and ground state.", "A partly filled 5f shell has several states in r²SCAN, and a calculation can end in one that is up to 0.1 eV per atom above the lowest, with another gap and another ranking of the magnetic orders. In our tests, r²SCAN's volumes for metals with moments on plutonium ran from 6% too small to 10% too large.", "The ground state's moments on plutonium are the spins alone, without the orbital moments that spin–orbit coupling brings. The real moments on plutonium, and their order, may be quite different, and in many such metals they vanish.", "DFT can miss strong correlation in the 5f bands of plutonium, so the real states at the Fermi level may be quite different.", "r²SCAN can give a metal moments that are too large, or that the real one lacks, and can choose the wrong order."], "structure": {"cell": {"a": 4.521, "c": 23.063}, "sites": [["Pu", "2a", 0, 0, 0], ["Pt", "4e", 0, 0, 0.3183], ["In", "2b", 0, 0, 0.5], ["In", "4d", 0, 0.5, 0.25], ["In", "8g", 0, 0.5, 0.1094]], "relaxed_in": "r²SCAN", "starting_structure": "a calculated one from the Materials Project"}, "ground_state": {"method": "r²SCAN", "program": "dft", "energy_above_hull_meV_per_atom": 87, "magnetic_order": "antiferromagnetic"}, "notes_on_the_results": {"notes": ["The slab of (1 0 1) gave no values. A run needed more time or memory than it was given.", "The remaining notes are on the crystal's structure and ground state.", "Another structure of this formula, in space group I4/mmm too but with its atoms arranged differently, lies 73 meV per atom below the crystal."]}, "run_times": {"this_calculation": ["The learned potential PET-OMat, first guess at the structure, which DFT may not use (20 atoms): 8 s on 4 vCPUs (AMD EPYC).", "The learned potential PET-OMat, screening and relaxations of candidate slabs, 3 runs (at most 96 atoms): from 52 s (1 face) to 3.2 min (11 faces) on 16 vCPUs, summing to 5.9 min.", "r²SCAN relaxation in a fixed cell, with its SCF unconverged, 4 runs (spin-polarised, cell with vacuum): from 13 min (20 atoms, 36 k-points) to 3.4 h (60 atoms, 12 k-points) on 16 vCPUs (Intel Xeon), summing to 8.7 h.", "r²SCAN relaxation in a fixed cell, with its SCF unconverged, 4 runs (60 atoms, 16 k-points, spin-polarised, cell with vacuum): 56 min to 3.4 h each on 32 vCPUs (Intel Xeon), summing to 7.8 h.", "r²SCAN relaxation in a fixed cell (20 atoms, 36 k-points, spin-polarised, cell with vacuum, 4 steps): 53 min on 32 vCPUs (Intel Xeon).", "r²SCAN single point, with its SCF unconverged (20 atoms, 81 k-points, spin-polarised, cell with vacuum): 55 min on 16 vCPUs (Intel Xeon).", "r²SCAN single point (20 atoms, 81 k-points, spin-polarised, cell with vacuum): 87 min on 32 vCPUs (Intel Xeon).", "r²SCAN single point (20 atoms, 486 k-points, spin-polarised): 6.7 min on 16 vCPUs (Intel Xeon).", "r²SCAN relaxation in a fixed cell, out of memory, 4 runs (60 atoms, spin-polarised, cell with vacuum): from 4 s (12 k-points) to 8 s (16 k-points) on 32 vCPUs (Intel Xeon), summing to 23 s.", "r²SCAN relaxation in a fixed cell, unfinished (60 atoms, 12 k-points, spin-polarised, cell with vacuum): 5.1 h on 16 vCPUs (Intel Xeon).", "Together these used 563 vCPU-hours."]}}